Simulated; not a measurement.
{"reaction": "[MgMe2]2 → 2 MgMe2", "what": "Splitting the dimer of dimethylmagnesium, in the gas", "ligands": {"Me": "methyl"}, "about": "Each species is calculated as one uncharged molecule in vacuum, in its lowest form found, whatever its form in a real solid, liquid or vapour. Molecules are chosen to fill series, and some have never been made.", "series": ["Splitting the dimer of MMe2, in the gas", "Splitting the dimer of MgZ2, in the gas"], "method": {"program": "The DFT code, in Gaussian basis sets, with all electrons and scalar relativity (X2C).", "structures": "Shapes, conformers and spins were searched with the learned potential OrbMol-v2. The lowest few of each spin were then relaxed in PBE0-D3(BJ), which also gave the harmonic vibrations. That used x2c-TZVPPall on C and H, and the energies' basis on other atoms.", "energies": "Single points on those structures, each with a search for lower electronic states, in x2c-TZVPPall (quadruple zeta from K on) with added diffuse functions, and with no counterpoise correction. Open shells are unrestricted, and so is a singlet where that lowers it. Each species has the spin that is lowest in ωB97M-V, which is the main method. ωB97M(2) is a double hybrid.", "CCSD(T)": "On restricted Hartree–Fock orbitals, in x2c-TZVPPall, plus MP2's change on going to x2c-QZVPPall with added diffuse functions. Hf to Hg instead have cc-pwCVTZ-PP and cc-pwCVQZ-PP, with core potentials. The valence is correlated, with any shells just under it, and the rest is frozen. It isn't extrapolated to a complete basis.", "thermal_terms": "An ideal gas at 1 bar, of rigid rotors with PBE0-D3(BJ)'s unscaled harmonic vibrations. The entropy of modes under about 100 cm⁻¹ is damped by Grimme's formula. Only one conformer counts, so entropies and free energies of floppy molecules are rough. All the methods share these terms, and the spin–orbit shift.", "charges_and_bond_orders": "Intrinsic charges and spin populations come from the DFT code's own form of intrinsic atomic orbitals, and bond orders are Wiberg–Mayer indices in similar orbitals.", "spin_orbit_coupling": "Only degenerate radicals' first-order lowering is counted, from their PBE0 orbitals, or for a free atom from the DFT code's built-in PBE atom."}, "check_against_measurements": "This reaction counts as unchecked, as the check had too few cases like it. On 20 measured enthalpies of splitting dimers (halides of Li, Na, K, Al, Ga, In, Sn and Fe, and Al2Me6), ωB97M-V is off by a mean of 5 kJ/mol (3.1%), and passes the marks that were set beforehand.", "check_of_the_search": "Of 139 random reactions that were searched again, with 2.5 times the effort and other random starts, 0 of 263 species and 2 of 32 saddles came out over 4 kJ/mol lower. The largest fall in a barrier was 41 kJ/mol (13%). The reaction enthalpies moved by a mean of 0.1 kJ/mol (0.04%). That leaves out 1 whose repeat hadn't ended.", "products_less_reactants": {"enthalpy_at_298_K_kJ_per_mol": {"ωB97M-V": 98.4, "PBE0-D3(BJ)": 107.7, "r²SCAN-D4": 114.4, "ωB97M(2)": 96.9, "CCSD(T)": 106.6}, "agreement": "The 5 values agree on its sign. They span 17 kJ/mol, or 18% of ωB97M-V's.", "its_parts_kJ_per_mol": {"ωB97M-V electronic energy": 103.1, "spin–orbit shift": 0.0, "PBE0-D3(BJ) zero-point energy": -3.9, "heating to 298 K": -0.8}, "PBE0-D3(BJ)_entropy_at_298_K_J_per_mol_K": 132, "ωB97M-V_Gibbs_energy_at_1_bar_kJ_per_mol": {"298 K": 59, "500 K": 30, "700 K": 2}, "D3(BJ)_dispersion's_part_of_PBE0's_value_kJ_per_mol": 13.4}, "ceilings_on_the_rate": {"method": "A rough ceiling, as no path was searched: the equilibrium constant, times the rate at which the two products would rejoin if every collision of hard spheres 5 Å across did so, and at most kT/h. A barrier to rejoining, a change of spin or the need to line up makes the real rate lower, perhaps by powers of ten. It's the forward rate alone, in the high-pressure limit, so a small molecule at a reactor's pressure can be far slower, and a surface far faster. The rates aren't checked against measurements, and an error of 10 kJ/mol changes one 8-fold at 300 °C. The methods share their entropies, whose error can be tenfold too, and isn't in the spread.", "200 °C": {"log10_of_the_rate_per_s": {"ωB97M-V": 5.8, "PBE0-D3(BJ)": 4.8, "r²SCAN-D4": 4.0, "ωB97M(2)": 6.0, "CCSD(T)": 4.9}, "spread_across_methods_in_powers_of_ten": 1.9, "in_ωB97M-V": {"set_by": "the products' parting", "ΔH_kJ_per_mol": 96, "log10_of_the_prefactor_of_exp(−ΔH/RT)_per_s": 16.4}}, "300 °C": {"log10_of_the_rate_per_s": {"ωB97M-V": 7.7, "PBE0-D3(BJ)": 6.9, "r²SCAN-D4": 6.3, "ωB97M(2)": 7.8, "CCSD(T)": 7.0}, "spread_across_methods_in_powers_of_ten": 1.6, "in_ωB97M-V": {"set_by": "the products' parting", "ΔH_kJ_per_mol": 94, "log10_of_the_prefactor_of_exp(−ΔH/RT)_per_s": 16.3}}, "400 °C": {"log10_of_the_rate_per_s": {"ωB97M-V": 9.0, "PBE0-D3(BJ)": 8.3, "r²SCAN-D4": 7.8, "ωB97M(2)": 9.2, "CCSD(T)": 8.4}, "spread_across_methods_in_powers_of_ten": 1.4, "in_ωB97M-V": {"set_by": "the products' parting", "ΔH_kJ_per_mol": 93, "log10_of_the_prefactor_of_exp(−ΔH/RT)_per_s": 16.2}}}, "species": [{"species": "[MgMe2]2", "name": "dimethylmagnesium dimer", "formula": "C4H12Mg2", "spin": "singlet", "starts_relaxed": {"by the learned potential": 56, "by DFT, until clearly higher": 1}, "in_PBE0-D3(BJ)": {"bonds_to_the_centre": [{"ligand": "Me", "count": 2, "distances_Å": {"Mg–C": 2.083}, "bond_order": 0.51, "relaxed_force_constant_N_per_m": 161, "ligand's_intrinsic_charge_e": -0.69}, {"ligand": "Me", "count": 2, "binds": "bridging", "distances_Å": {"Mg–C": [2.233, 2.244]}, "sum_of_those_bonds'_orders": 0.38, "ligand's_intrinsic_charge_e": -0.77}], "angles_degrees": {"C–Mg–C": [106, 125, 130]}, "distance_between_the_centres_Å": 2.709, "bond_order_between_the_centres": 0.03, "centre's_charge_e": {"intrinsic": 1.46, "Bader": 1.63}, "dipole_moment_D": 0.02, "highest_filled_level_eV": -6.64, "orbital_gap_eV": 5.9, "zero_point_energy_kJ_per_mol": 362.7, "entropy_at_298_K_J_per_mol_K": 480, "strongest_harmonic_infrared_bands_[cm⁻¹,km/mol]": [[572, 257], [581, 349], [610, 166], [3061, 78], [3096, 92]], "atoms_Å": "Mg 0.000 0.000 0.000; C -1.879 -0.580 -0.688; H -2.187 -1.546 -0.275; H -2.660 0.142 -0.430; H -1.900 -0.686 -1.778; C 0.830 2.055 0.351; H 1.399 2.589 -0.421; H 1.032 2.593 1.288; H -0.215 2.315 0.135; Mg 2.475 0.644 0.893; C 4.354 1.210 1.595; H 4.635 2.214 1.263; H 5.146 0.531 1.263; H 4.392 1.221 2.690; C 1.645 -1.410 0.531; H 1.017 -1.967 1.239; H 1.525 -1.923 -0.433; H 2.669 -1.672 0.832"}}, {"species": "MgMe2", "name": "dimethylmagnesium", "formula": "C2H6Mg", "spin": "singlet", "starts_relaxed": {"by the learned potential": 16, "by DFT, until clearly higher": 1}, "in_PBE0-D3(BJ)": {"bonds_to_the_centre": [{"ligand": "Me", "count": 2, "distances_Å": {"Mg–C": 2.087}, "bond_order": 0.49, "relaxed_force_constant_N_per_m": 159, "ligand's_intrinsic_charge_e": -0.69}], "angles_degrees": {"C–Mg–C": [180]}, "centre's_charge_e": {"intrinsic": 1.38, "Bader": 1.56}, "dipole_moment_D": 0.01, "highest_filled_level_eV": -6.47, "orbital_gap_eV": 5.78, "zero_point_energy_kJ_per_mol": 179.4, "entropy_at_298_K_J_per_mol_K": 306, "strongest_harmonic_infrared_bands_[cm⁻¹,km/mol]": [[112, 41], [588, 267], [633, 76], [3021, 59], [3102, 76]], "atoms_Å": "Mg 0.000 0.000 0.000; C 1.550 0.895 -1.073; H 1.424 0.774 -2.154; H 1.616 1.970 -0.880; H 2.522 0.465 -0.816; C -1.547 -0.898 1.075; H -1.813 -0.318 1.963; H -1.281 -1.903 1.419; H -2.457 -0.998 0.475"}}], "notes_on_the_results": {"remarks": ["The dimer is bridged by 2 Me."]}, "run_times": ["search over shapes, conformers and spins, with the learned potential OrbMol-v2, 2 runs (9 to 18 atoms): 14 to 238 s each on 4 vCPUs (AMD EPYC).", "PBE0-D3(BJ) relaxations and vibrations, in the DFT code (18 atoms): 77 s on 8 vCPUs (AMD EPYC).", "single points in four functionals, with PBE0's charges and bond orders, in the DFT code (18 atoms): 63 s on 8 vCPUs (AMD EPYC).", "PBE0-D3(BJ) relaxations and vibrations, in the DFT code (9 atoms): 36 s on 4 vCPUs (AMD EPYC).", "single points in four functionals, with PBE0's charges and bond orders, in the DFT code (9 atoms): 54 s on 4 vCPUs (AMD EPYC).", "CCSD(T) in a triple-zeta basis, and MP2 in a quadruple-zeta one, in the DFT code (18 atoms): 183 s on 16 vCPUs (AMD EPYC).", "CCSD(T) in a triple-zeta basis, and MP2 in a quadruple-zeta one, in the DFT code (9 atoms): 22 s on 8 vCPUs (AMD EPYC)."]}